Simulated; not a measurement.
{"step": "BCl* → B* + Cl*", "face": "Rh(111)", "about": "Part of a network of reactions for the thermal atomic layer deposition of Rh on itself. The slab was cut from the crystal at rev-vdW-DF2's lattice (a = 3.811 Å), and is 6.6 Å thick, with its lowest 50% of atoms held. In rev-vdW-DF2's tests of this slab with Cl, CO and an adatom, a finer k-mesh than the energies' moved an energy of adsorption by up to 0.01 eV (0.6%), a wider cell (where the site was the same) by 0.04 eV (2.1%), and more held layers by 0.06 eV (3.0%), where the percentages are of those energies' mean size. The clean slab has no moment in rev-vdW-DF2, but r²SCAN+rVV10 has a magnetic state that is 3 meV an atom lower, which isn't used.", "method": "Plane-wave PAW DFT in our DFT code. rev-vdW-DF2 made the structures and vibrations, from starts that learned potentials proposed, and r²SCAN+rVV10, optB88-vdW and RPBE are single points on those structures. optB88-vdW is close kin to rev-vdW-DF2, so their agreement shows little, and RPBE has no dispersion, so it binds large fragments too weakly. A star marks what is adsorbed. Each fragment is alone in its cell on a clean face, where a film that grows is crowded and rough. Energies are electronic, with no zero-point energy unless they say so. The slab is Rh64, with its lowest 32 atoms held, in a cell of 1.01 nm² by 22.5 Å, with a dipole correction. Its k-mesh is 2×2 shifted for structures and 3×3 shifted for energies, which are extrapolated from a Gaussian smearing of 0.2 eV. Each energy had a search for lower electronic states. rev-vdW-DF2's also tested for a magnet, and the other methods have spin only where it found one. Wavenumbers are with the slab held still, so by the reduced mass the stretch of a bond to one of its atoms is too low, by up to about half where that atom is much the lighter. Reactants and products are each at their lowest found, and apart, from runs that aren't among those timed here. Atoms count as bonded within 1.22 times the sum of their covalent radii plus 0.1 Å, and hollows of different stacking aren't told apart.", "search": "The learned potential PET-MAD began 18 scans and 40 guesses with the bonds half made, and refined the lowest, which it also tried at 24 other places. Another learned potential climbed from 32 copies of the lowest tops. DFT tried 4 of the lowest paths, and a lower one may exist. Moves between sites and conformers are taken to be faster than the step. One calculator jumped between all these structures, which is the likely cause of any warning on its trajectory's energy.", "known_errors": ["Against 15 barriers of small molecules on Ru, Rh, Ir and NiAl, derived from measurements (three are those of functionals that match molecular beams, one of them RPBE), the mean absolute error was 0.41 eV (46% of the mean size) in rev-vdW-DF2, 0.50 (55%) in r²SCAN+rVV10, 0.35 (39%) in optB88-vdW and 0.16 (18%) in RPBE. On average rev-vdW-DF2 put the 7 from the gas 0.56 eV (77%) too low, the 5 splittings on the surface 0.29 eV (31%) too low and the 3 recombinations 0.28 eV (22%) too high. In rev-vdW-DF2, 29 differences between them of over 0.2 eV (0.87 on average) were 58% off, and 86% had the right sign. So rev-vdW-DF2 missed our pass mark (0.2 eV and 25%, with differences under 50% off and 85% right in sign). RPBE met it. Trends between faces are barely tested. No measured case had a halogen, a precursor or a large ligand, or was on Mo or a silicide.", "A random 162 steps were searched again on PET-MAD alone, about three times as hard and from another seed. In rev-vdW-DF2 its top was over 0.1 eV lower (about 14% of a typical barrier) in 24, and that much higher in 11. Only 10 of the lower ones were converged saddles that lead to the products, and those were at most 0.5 eV lower.", "As a test of the program alone, VASP made r²SCAN+rVV10 single points on the same structures for 1099 steps of smaller fragments without spin. Its barriers differed from our DFT code's by a mean 0.004 eV (0.6% of their mean size), and by at most 0.03."], "outcome": "The top is a saddle that was converged on DFT's forces, with a negative curvature along its mode. DFT relaxations from its two sides gave the structures before and after it. Those could stop at 0.05 eV/Å, so either may be a shelf and no true minimum.", "top_above_the_reactants_eV": {"rev-vdW-DF2": 1.04, "r²SCAN+rVV10": 0.96, "optB88-vdW": 1.1, "RPBE": 1.33, "range": "0.37 eV, 33% of their mean size (0.14 eV without RPBE)"}, "reaction_energy_eV": {"rev-vdW-DF2": 0.24, "r²SCAN+rVV10": 0.03, "optB88-vdW": 0.31, "RPBE": 0.61, "range": "0.58 eV, 195% of their mean size (0.28 eV without RPBE)", "signs": "too near zero to tell"}, "rates": {"about": "By transition-state theory, at kT/h over the highest in free energy of the top and the two sides, with no tunnelling, diffusion or count of equivalent paths. Where two fragments meet, a constant is per site, and is to be multiplied by both coverages. The adsorbate's atoms vibrate harmonically on a rigid slab, with imaginary modes and those under 50 cm⁻¹ raised to that, which understates the entropy of what is loosely bound.", "°C": [200, 300, 400], "forward": {"rev-vdW-DF2_zero_point_change_to_the_top_eV": -0.02, "rev-vdW-DF2_prefactor_over_the_top_at_300_°C_per_s": "1.8e+12", "log10_rate_constant_per_s": {"rev-vdW-DF2": [1.4, 3.3, 4.6], "r²SCAN+rVV10": [2.2, 4.0, 5.2], "optB88-vdW": [0.8, 2.8, 4.2], "RPBE": [-1.7, 0.7, 2.4], "range": [3.9, 3.3, 2.8], "range_without_RPBE": [1.4, 1.2, 1.0]}}, "backward": {"rev-vdW-DF2_zero_point_change_to_the_top_eV": -0.02, "rev-vdW-DF2_prefactor_over_the_top_at_300_°C_per_s": "6.8e+12", "log10_rate_constant_per_s": {"rev-vdW-DF2": [4.5, 6.0, 7.0], "r²SCAN+rVV10": [3.1, 4.9, 6.1], "optB88-vdW": [4.6, 6.1, 7.1], "RPBE": [5.3, 6.6, 7.6], "range": [2.2, 1.7, 1.5], "range_without_RPBE": [1.5, 1.2, 1.0]}}}, "in_rev-vdW-DF2": {"apart": {"BCl*": "B to 3 Rh", "B*": "B to 3 Rh", "Cl*": "Cl to 3 Rh"}, "along_the_path": {"before": {"eV_against_the_top_on_the_structures_mesh": -1.0, "parting_B1–Cl2_Å": 1.74, "bonded": "B to 3 Rh"}, "top": {"eV_against_the_top_on_the_structures_mesh": 0.0, "parting_B1–Cl2_Å": 2.25, "bonded": "B to 3 Rh; Cl to 2 Rh"}, "after": {"eV_against_the_top_on_the_structures_mesh": -0.79, "parting_B1–Cl2_Å": 4.23, "bonded": "B to 3 Rh; Cl to 3 Rh"}}, "at_the_top": {"bonds_to_the_slab_Å": {"B1–Rh(s)": [1.96, 1.98, 2.03], "Cl2–Rh(s)": [2.47, 2.58]}, "own_bonds_Å": {"B1–Cl2": 2.25}, "bader_charge_e": 0.05, "bader_charges_e": {"B1": 0.42, "Cl2": -0.37}, "work_function_eV": {"clean": 5.43, "with_it": 5.43}, "d_band_centre_of_the_bonded_atoms_when_clean_eV": -1.77, "largest_move_of_a_slab_atom_Å": 0.14, "wavenumbers_cm-1": "139i 78 200 391 456 525", "structure_Å": "B1 0.00 0.00 1.15; Cl2 1.16 1.63 2.19; Rh(s) -1.49 -0.76 0.08; Rh(s) 1.38 -0.82 0.02; Rh(s) -0.11 1.71 0.06; Rh(s) 2.63 1.62 0.07"}}, "run_times": ["a search for a fragment's poses with the learned potential PET-MAD (66 atoms): 134 s on 16 vCPUs (Intel Xeon).", "a search for a step's saddles with the learned potential PET-MAD (66 atoms): 417 s on 16 vCPUs (Intel Xeon).", "rev-vdW-DF2 search for a saddle and its ends in our DFT code, with the learned potential PET-MAD choosing the steps, 2 runs (66 atoms): 452 to 1,414 s each on 16 vCPUs (AMD EPYC, Intel Xeon).", "rev-vdW-DF2 relaxation of a slab in our DFT code (64 atoms): 27 s on 16 vCPUs (AMD EPYC).", "rev-vdW-DF2 single point on a slab in our DFT code, with a search for lower electronic states, 3 runs (64 to 66 atoms): 21 to 254 s each on 16 vCPUs (AMD EPYC).", "r²SCAN+rVV10 single point on a slab in our DFT code, with a search for lower electronic states, 2 runs (64 to 66 atoms): 103 to 122 s each on 16 vCPUs (AMD EPYC).", "optB88-vdW single point on a slab in our DFT code, with a search for lower electronic states, 2 runs (64 to 66 atoms): 43 to 84 s each on 16 vCPUs (AMD EPYC, Intel Xeon).", "RPBE single point on a slab in our DFT code, with a search for lower electronic states, 2 runs (64 to 66 atoms): 26 to 54 s each on 16 vCPUs (AMD EPYC, Intel Xeon).", "searches for saddles and their ends with a learned potential, and not DFT (66 atoms): 18 s on one shared H100.", "rev-vdW-DF2 force constants of an adsorbate by finite differences in our DFT code (66 atoms): 317 s on 16 vCPUs (Intel Xeon)."]}